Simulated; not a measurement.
{"formula": "Ga4SbAs3", "space_group": "P-43m", "property": "point defect", "of": {"defect": "interstitial As"}, "method": {"name": "HSE06 supercell at one k-point, with the atoms relaxed from where r²SCAN+rVV10 left them after a search in PBEsol, and corrected for its size, with r²SCAN+rVV10's changes of energy in a larger supercell of 96 atoms", "program": "VASP 6.6.1, with our DFT code for the band gap and the permittivities, and pydefect 0.10.1 for the correction", "known_error": "This sort of defect wasn't checked systematically, but donors' levels deeper than 0.1 eV were 0.3 eV from measured ones on average, and anion vacancies' 0.5 eV; it binds localised holes less deeply than our study in r²SCAN, by up to 2 eV in the widest gaps; those tests had no larger supercell and no relaxation in the hybrid."}, "notes": ["Charges from +3 to −3 were calculated, in a supercell of 48 atoms whose images lie 10.0 Å apart. There, at one mean-value k-point, away from Γ, VASP relaxed 41 defect structures with PBEsol, and then, with r²SCAN+rVV10, the best at each charge that the defect held. A relaxation stops, often at its first step in the second functional, once it is predicted to gain under 4 meV more in the first or 8 meV in the second, and that gain is counted. One that runs out of steps may have up to 50 meV left. The size correction (after Kumagai and Oba) uses a static permittivity of 13.4, from our DFT code's perturbation theory with r²SCAN. That functional gives this crystal a direct gap of only 0.49 eV, so the permittivity is a rough one, from a coarse k-mesh that avoids the points of high symmetry.", "Each charge's spin was chosen in PBEsol, at a k-point that splits degenerate levels, so a higher one may be the true one. Only its likeliest places were calculated, so a lower one may have been missed. Only the nearest neighbours are listed, so longer bonds may be left out.", "The remaining notes are on the crystal's structure and ground state.", "With spin–orbit coupling a gap in r²SCAN+rVV10 is usually too narrow, so it needn't be nearer the real one than the gap without."], "caution": "Some of these results are doubtful; see the notes after them.", "values": {"host_band_gap_eV": 0.84}, "structure": {"cell": {"a": 5.764}, "sites": [["Ga", "4e", 0.2584, 0.2584, 0.2584], ["Sb", "1a", 0, 0, 0], ["As", "3c", 0, 0.5, 0.5]], "relaxed_in": "r²SCAN+rVV10", "starting_structure": "an ordered model of a disordered alloy, made by putting other elements into a structure from the Materials Project or the Crystallography Open Database and relaxing it with the learned potential PET-OMat"}, "ground_state": {"method": "r²SCAN+rVV10", "program": "our DFT code", "energy_above_hull_meV_per_atom": 29, "magnetic_order": "none"}, "notes_on_the_results": {"notes": ["VASP then relaxed the perfect cell and eight of the defect's structures in HSE06, on the same lattice but without dispersion forces. The perfect cell's atoms moved by up to 0.01 Å, which gained 0.00 eV, and the defect's structures were given the same moves beforehand. The valence-band top is the perfect cell's highest level, moved by r²SCAN's step from its k-point to the true top. The gap of 0.84 eV is HSE06's by our DFT code on r²SCAN's structure, plus the 0.01 eV by which relaxing widened it at the cell's k-point. These values leave out spin–orbit coupling, which narrows the ground state's gap by 0.14 eV.", "With r²SCAN+rVV10, VASP also relaxed the states that are stable or nearly so in a larger supercell, of 96 atoms whose images lie 14.1 Å apart, and corrected them likewise. That changed their energies by +0.10 eV at +1, +0.12 eV at 0 and +0.19 eV at −1. HSE06 wasn't run in that cell, and its energies at those charges are given the same changes.", "As the Fermi level rises through the gap, the defect's charge goes from +1 to 0, then −1. (+1/0) lies 0.48 eV above the valence-band top and 0.36 eV below the conduction-band bottom. (0/−1) lies 0.58 eV above the valence-band top and 0.26 eV below the conduction-band bottom.", "Counting from the valence-band top, the study from r²SCAN+rVV10's energies, in HSE06's gap of 0.83 eV on r²SCAN's structure, has (+1/0) unsettled at 0.24 eV; (0/−1) at 0.50 eV. That study's energy at a charge of 0 isn't plain r²SCAN's, whose self-interaction tends to spread a carrier. The trapped hole's energy is taken from its orbital, as calculated in the same structure without that carrier.", "At a charge of −1, it has 1 As at 2.34 Å and 2 Ga at 2.35 to 2.37 Å, and one As atom has moved 1.3 Å away from it. At a charge of 0, with one unpaired electron and 59% of the atoms' spin on one As, it has 1 As at 2.29 Å and 2 Ga at 2.40 Å, and one As atom has moved 1.3 Å away from it. At a charge of +1, it has 1 Ga at 2.32 Å, 1 As at 2.37 Å and 1 Sb at 2.64 Å, and one Ga atom has moved 0.8 Å away from it.", "At a charge of +3 it can rearrange, but the best such structure that was found misses being stable by 0.60 eV where it comes nearest: it has 4 As at 2.66 to 3.06 Å, 4 Ga at 2.69 to 2.84 Å and 2 Sb at 2.92 Å.", "The defect's own relaxation in HSE06 gained 0.01 eV at +3, 0.01 eV at +2, 0.01 eV at +1, 0.02 eV at 0, 0.01 eV at −1, 0.01 eV at −2 and 0.01 eV at −3. With self-interaction taken out, the study in r²SCAN traps a hole 0.50 eV from the valence-band top, at a charge of 0. Methods can differ by half an eV or more on such a carrier, even on one structure.", "At a charge of 0 the defect can capture a hole from the valence-band top, which frees 0.48 eV. The atoms then rearrange, by 34.6 amu^½ Å in mass-weighted distance, and give 0.77 eV to phonons, which is more than that, so it gives off no light. Of that relaxation, 0.04 eV is the correction for the cell's size, mostly for the ions' polarisation beyond it. The motion and its forces are only those within the cell. An atom moves by 1.5 Å or more, so that distance is too long if a like site lies nearer. By the forces that set off that motion, the phonons' mean energy is 10 meV, and so the Huang–Rhys factor is 73. The two states' parabolas cross 0.03 eV up, which is the classical barrier to capture without light. Any error in HSE06's gap passes into these energies. One pair of parabolas doesn't describe so long a move, so the phonons' energy, the Huang–Rhys factor and the barrier can't be trusted. In our one test, HSE06 put the emission of C in GaN 0.6 eV too low.", "The charge 0 is stable by only 0.05 eV, which is within this method's error, so it may not be stable at all.", "The remaining notes are on the crystal's structure and ground state.", "In r²SCAN+rVV10, a gap as narrow as this crystal's is often half the real one, or less."]}, "run_times": {"this_property": ["Our DFT code, r²SCAN single point, 2 runs (8 atoms): 6 s (54 k-points) and 8 s (256 k-points) on 4 vCPUs (AMD EPYC).", "Our DFT code, r²SCAN single point with band energies, 3 runs (8 atoms): from 4 s (5×5×5 k-mesh, bands at 4 k-points) to 14 s (128 k-points, bands at 48 k-points) on 4 vCPUs (AMD EPYC), summing to 25 s.", "Our DFT code, HSE06 single point with band energies (8 atoms, 5×5×5 k-mesh, bands at 1 k-point): 26 s on 16 vCPUs (AMD EPYC).", "Our DFT code, r²SCAN DFPT permittivity and Born charges with their ground state (8 atoms, 54 k-points): 3.7 min on 4 vCPUs (Intel Xeon Platinum 8259CL).", "Our DFT code, r²SCAN DFPT Γ-point phonons with their ground state (8 atoms, 54 k-points): 6.3 min on 4 vCPUs (AMD EPYC 9R45).", "pydefect, finite-size charge corrections, 59 runs: 2 to 4 s each on 4 vCPUs, summing to 2.4 min.", "Its runs, timed or not, include those on the perfect crystal, and the semilocal search for the defect's structures."]}}